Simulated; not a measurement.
{"formula": "Y5Ga2Si2", "space_group": "Cmce", "property": "optical response and colour of a metal", "method": {"name": "r²SCAN", "program": "dft", "known_error": "In our tests on 21 metals, its reflectance near 633 nm missed the measured one by 4 percentage points in the median, but by 19 to 28 in copper, TiN and AuAl₂, and in an earlier test by 38 in VN."}, "notes": ["The spectrum is that of independent particles, without local fields or spin–orbit coupling. The free electrons' damping isn't calculated, but taken as 0.1 eV. The transitions between bands are smeared by 0.1 eV, and their lifetimes, which would smooth peaks and dips, are left out.", "A reflectance is a flat surface's at normal incidence, and the colour is that of its mirror reflection in daylight. They and ε are means over polarisations. The film is free-standing and has that mean ε, and the sunlight is AM1.5G. The sphere is far smaller than the wavelength, and a value for a range is a mean over photon energy.", "The lowest plasmon is taken as the first energy at which ε₁ rises through zero with an ε₂ under 2, or under 5 if that zero is sharp. The strongest peak of energy loss can lie far higher. Over 8 eV ε₁ often grazes zero, so the plasmon can be many eV wide, and another zero could have counted. Its energy hasn't been tested against measurement."], "caution": "The crystal's structure or ground state is in some doubt; see the notes after the results.", "values": {"unscreened_plasma_energy_of_free_electrons_eV": 2.19, "least_unscreened_plasma_energy_over_polarisations_eV": 1.91, "polarisation_of_plasmon_and_onset": "along c", "lowest_plasmon_eV": 14.0, "interband_onset_eV": null, "reflectance_percent": {"450 nm": 43, "550 nm": 46, "633 nm": 49, "650 nm": 48}, "permittivity_at_633_nm": {"ε1": 1.6, "ε2": 16}, "interband_ε2": {"0.5 eV": 45, "0.75 eV": 36, "1 eV": 24, "1.25 eV": 20, "1.5 eV": 17, "2 eV": 16, "3 eV": 10, "5 eV": 7.7}, "colour_CIELAB": {"L*": 74, "a*": 1, "b*": 4, "C*": 4}, "sunlight_absorbed_by_an_opaque_piece_percent": 49, "daylight_through_a_10_nm_film_percent": 32, "width_of_hyperbolic_range_eV": 0.0, "absorption_of_a_small_sphere_in_water_um2_per_um3": {"400 to 700 nm": 19, "700 to 1350 nm": 7.3}, "mean_interband_ε2_from_800_to_2500_nm": 27}, "structure": {"cell": {"a": 15.028, "b": 7.636, "c": 7.57}, "sites": [["Y", "4a", 0, 0, 0], ["Y", "16g", 0.1362, 0.1824, 0.3239], ["Ga", "8d", 0.2109, 0, 0], ["Si", "8f", 0, 0.1146, 0.6175]], "relaxed_in": "r²SCAN", "starting_structure": "a calculated one from the Alexandria database"}, "ground_state": {"method": "r²SCAN", "program": "dft", "energy_above_hull_meV_per_atom": 76, "magnetic_order": "none", "kind_of_order_is_decided_in_this_method": false}, "notes_on_the_results": {"notes": ["The free electrons' plasma energy is 2.19 eV (1.9 along a, 2.3 along b and 2.3 along c). The plasmon is given for light polarised along c, where the crystal conducts best. That polarisation's ε₁ first rises through zero at 2.96 eV, but with an ε₂ of 8.4 that is too damped to count as a plasmon. The lowest zero that is sharp, or has little loss, is the plasmon at 14.00 eV.", "For light polarised along c, the ε₂ of the transitions between bands is already over 1 at 0.3 eV, the lowest energy that is looked at, so no onset is given. A clear window, in which it stays under 1 just above the plasmon, is looked for only where the plasmon lies under 5 eV.", "At 633 nm, by axis, ε is 4.9 + 15i along a, 1.2 + 17i along b and −1.4 + 16i along c. Depending on the polarisation, it reflects 45% along a, 49% along b and 52% along c, a contrast of 6 points by the unrounded values.", "The absorption of a small sphere of it in water has no strong, clear peak between 0.5 and 5 eV, but rises to 57 μm² per μm³ by 5 eV. The sphere's plasmon needs ε₁ near −3.5 and a small ε₂.", "From 1.02 eV to 2.95 eV, ε₁ is negative for one polarisation and positive for another, and that is the widest of several such stretches. But to count as hyperbolic it has to be larger in size than ε₂ in both, and no such range is 0.05 eV wide. Within that stretch it comes nearest at 1.48 eV, where ε is 3.7 + 15i along a, 2.3 + 19i along b and −4.0 + 17i along c.", "The remaining notes are on the crystal's structure and ground state.", "The magnetic order is undecided, since the lowest states are too close to rank with confidence."]}, "run_times": {"this_property": ["r²SCAN single point with independent-particle optics (18 atoms, 128 k-points, 64-point k-mesh for the optics, 263 bands, k·p interpolation between the k-points): 31 s on 16 vCPUs (AMD EPYC)."]}}